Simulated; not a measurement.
{"formula": "Rb3SrCa2Cl9", "space_group": "P-3m1", "property": "refractive index and optical absorption", "method": {"name": "r²SCAN+rVV10 by independent particles, moved to HSE06's gap, without excitons, local fields, phonons or spin–orbit coupling", "program": "dft", "known_error": "In our tests on 54 crystals with direct gaps over 1.2 eV, it missed the refractive index measured below the gap by 3% on average, while Abbe numbers were about a quarter too high, and absorption near the edge was often only half the measured."}, "notes": ["The onsets rest on HSE06's gap, which is too narrow in such halides, and leave out excitons, which lower a real edge and so take back part of that error. In our tests on five, that gap lay from 1.5 eV under the measured edge of absorption to 0.3 above it.", "The remaining notes are on the crystal's structure and ground state.", "The gap of a halide in r²SCAN+rVV10 is typically 25 to 35% too narrow, by our tests."], "structure": {"cell": {"a": 7.641, "c": 9.459}, "sites": [["Rb", "1a", 0, 0, 0], ["Rb", "2d", "1/3", "2/3", 0.3151], ["Sr", "1b", 0, 0, 0.5], ["Ca", "2d", "1/3", "2/3", 0.8388], ["Cl", "3e", 0.5, 0, 0], ["Cl", "6i", 0.1692, 0.8308, 0.6769]], "relaxed_in": "r²SCAN+rVV10", "starting_structure": "a calculated one from the Alexandria database"}, "values": {"refractive_index_at_long_wavelengths": 1.6, "electronic_permittivity": 2.58, "refractive_index_at_589_nm": 1.62, "refractive_index_at_589_nm_by_polarisation": {"across c": 1.62, "along c": 1.63}, "birefringence_at_long_wavelengths": 0.001, "birefringence_at_589_nm": 0.002, "abbe_number": 46, "onset_of_direct_absorption_at_1_per_μm_eV": 6.52, "onset_above_band_gap_eV": 0.28, "onset_of_direct_absorption_at_10_per_μm_eV": 7.32, "direct_absorption_at_589_nm_per_μm": 0, "efficiency_of_an_ideal_solar_cell_0.5_μm_thick_by_direct_absorption_percent": 0.0}, "ground_state": {"method": "r²SCAN+rVV10", "program": "dft", "energy_above_hull_meV_per_atom": 48, "magnetic_order": "none"}, "notes_on_the_results": {"notes": ["Every transition is moved up by 0.71 eV, which makes the least direct gap 6.36 eV, as in HSE06. The band gap in HSE06 is 6.24 eV, and without phonons nothing is absorbed between the two.", "The transition across r²SCAN+rVV10's least direct gap, at Γ, is forbidden or nearly so: its Kane energy 2|p|²/m is under 0.01 eV. The first transition at that point whose mean Kane energy is 1 eV or more lies 0.15 eV higher.", "The polarisations' onsets lie close together: their spread, from where one reaches 1 per μm to where all do, is 0.01 eV.", "Up to 13 eV, the mean ε₂, smoothed by 0.1 eV, has peaks of 3.8 at 8.7 eV, 3.5 at 9.4 eV and 2.8 at 10.4 eV."]}, "run_times": {"this_property": ["HSE06 single point with band energies (15 atoms, 18 k-points, bands at 2 k-points): 28 s on 16 vCPUs (Intel Xeon).", "r²SCAN+rVV10 single point with independent-particle optics (15 atoms, 36 k-points, 165 bands, k·p interpolation between the k-points): 2.1 min on 4 vCPUs (Intel Xeon).", "r²SCAN+rVV10 single point with independent-particle optics (15 atoms, 36 k-points, 1 k-point for the optics, 66 empty bands): 58 s on 4 vCPUs (Intel Xeon).", "Together these used 20 vCPU-minutes."]}}